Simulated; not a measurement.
{"formula": "MnTe", "space_group": "P6_3/mmc", "property": "band gap", "method": {"name": "HSE06, without phonons or spin–orbit coupling, but for the values that name the coupling", "program": "dft", "known_error": "In our tests on eight chalcogenides of divalent manganese, HSE06 missed the measured gap by 0.3 eV on average, and was about 1 eV too narrow in the one oxide."}, "notes": ["HSE06's band edges were sought on its k-mesh, at points where the ground state's bands lie at or near their edges, and where its own levels pointed to a narrower gap. So a place that symmetry doesn't fix is usually taken from those bands, and is only rough.", "That is with the moments along c, and is only an estimate, since a magnet's band edges may be other states in the two methods.", "Coordinates of k are in the reciprocal axes of the conventional cell.", "The remaining notes are on the crystal's structure and ground state.", "A real form can lie above another if it is made at high pressure or temperature. DFT can also misrank two forms, as r²SCAN puts rutile above anatase, and hcp Co above bcc.", "r²SCAN can choose the wrong magnetic order, or give one to a crystal that really has none."], "values": {"band_gap_eV": 1.35, "gap_type": "indirect", "valence_top_at": "A", "conduction_bottom_at": "near k = (0.34, 0.33, 0)", "least_direct_gap_eV": 2.17, "least_direct_gap_at": "A", "band_gap_with_spin_orbit_eV": 1.09}, "measured": ["The measured band gap is about 1.3 eV, an indirect gap, at liquid-helium temperature, on a bulk sample, taken here to be of the form with space group P6_3/mmc (quoted by Dzian et al., arXiv:2502.18933, 2025).", "Another published value of the band gap is 1.46 ± 0.1 eV, an indirect gap, at 300 K, by optical absorption, on films, taken here to be of the form with space group P6_3/mmc (Kriegner et al., Nature Communications, 2016).", "A measured gap includes the effects of vibrations and of spin–orbit coupling, which usually narrow it, and an optical one is lower again by the exciton's binding. Where the gap is indirect, a value that isn't said to be direct or indirect may be the lowest direct gap.", "Measured: band gap 1.27 eV.", "Measured: optical gap 1.35 eV (hexagonal, 80 K, optical absorption).", "Measured: optical gap 1.3 eV (NiAs type, bulk, p-d transition).", "Measured: smallest direct gap 1.3 eV (NiAs type, approximate)."], "structure": {"cell": {"a": 4.133, "c": 6.616}, "sites": [["Mn", "2a", 0, 0, 0], ["Te", "2c", "1/3", "2/3", 0.25]], "relaxed_in": "r²SCAN", "starting_structure": "a calculated one from the Materials Project"}, "ground_state": {"method": "r²SCAN", "program": "dft", "energy_above_hull_meV_per_atom": 48, "band_gap_eV": 0.83, "band_gap_with_spin_orbit_eV": 0.57, "magnetic_order": "antiferromagnetic"}, "notes_on_the_results": {"notes": ["The gap with spin–orbit coupling is HSE06's, less the 0.26 eV that the coupling takes from the gap in r²SCAN on this structure.", "The remaining notes are on the crystal's structure and ground state.", "The crystal's relaxation began in space group Pnma with 8 atoms in the primitive cell, and ended within 0.03 Å of the higher symmetry of space group P6_3/mmc.", "The crystal lies 48 meV per atom above another structure of this formula, one from our own calculations in space group P4/nmm."]}, "run_times": {"this_property": ["HSE06 single point with band energies (4 atoms, 90 k-points, bands at 11 k-points, spin-polarised): 19 s on 16 vCPUs (AMD EPYC)."]}}